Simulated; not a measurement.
{"series": "Core levels after a step on Si₀.₅Ge₀.₅(100)-(2×1), with one H on each dimer atom: a precursor of Si binds at Si–H and loses Cl as HCl", "what_changes": "the rest of the precursor", "about": "These values are gathered from the members' own records, and the series may have further members that aren't given here. A pair of members is compared in the methods that have both. The methods disagree on it if two put it in opposite orders, each by more than any stated margin, and it's otherwise too close to tell if one is within that margin. Signs are counted likewise. A percentage is null where the mean size is within the margin. Agreement between methods doesn't show that they're right.", "quantities": [{"quantity": "Si 2p3/2 binding energy from the clean face's vacuum level, in eV", "methods_and_checks": ["Plane-wave PAW DFT in VASP 6.6.1, as the difference of total energies with and without a core hole, corrected on a surface for the hole's periodic images. Each functional takes the same structure, which r²SCAN+rVV10 in our DFT code relaxed, mostly from a learned potential's proposal. Each element's binding energies are tied to one measured line, so the functionals' agreement on their size shows little, and it's their changes between members that test them. The runs have a frozen core, and on our test molecules r²SCAN's 2p shifts of Al, Si, P and S were on average 6 to 7% larger than all-electron PySCF's, by up to 0.6 eV, and some metals' were off by as large a share or more. A small shift whose initial- and final-state parts nearly cancel can be off by a larger one. A member with unlike atoms of an element gives the sort that its note names. Unless the quantity names an element, that atom can be of another element from one member to the next, as the one that binds comes first. Outside metals each face has its own zero, its vacuum level, so a change of binding energy between faces includes that of their potentials, and spectra wouldn't show it as it stands. Members can differ in their site and coverage, and their own records have the known errors."], "members": [{"member": "SiCl₄", "note": "2p3/2 of Si in Cl3Si, bonded to 3 Cl, and to Si of the surface; its sort is unchecked against measurements", "r²SCAN": 106.96, "HSE06": 107.05, "PBEsol": 106.8}, {"member": "SiH₂Cl₂", "note": "2p3/2 of Si in ClH2Si, bonded to 2 H and Cl, and to Si of the surface; its sort is unchecked against measurements", "r²SCAN": 105.56, "HSE06": 105.6, "PBEsol": 105.5}, {"member": "Si₂Cl₆", "note": "2p3/2 of Si in Cl5Si2, bonded to 2 Cl and Si, and to Si of the surface; its sort is unchecked against measurements", "r²SCAN": 106.24, "HSE06": 106.35, "PBEsol": 106.16}], "agreement": {"margin": 0.1, "all methods": {"on_each_member's_sign": {"agree": 3, "disagree": 0}, "on_each_pair's_order": {"agree": 3, "disagree": 0}}, "HSE06 against r²SCAN": {"on_each_member's_sign": {"agree": 3, "disagree": 0}, "on_each_pair's_order": {"agree": 3, "disagree": 0}, "mean_difference": 0.08, "mean_absolute_difference_as_percent_of_the_mean_size": 0.1, "mean_absolute_difference_in_changes_between_members_as_percent_of_their_mean_size": 5.0}, "PBEsol against r²SCAN": {"on_each_member's_sign": {"agree": 3, "disagree": 0}, "on_each_pair's_order": {"agree": 3, "disagree": 0}, "mean_difference": -0.1, "mean_absolute_difference_as_percent_of_the_mean_size": 0.1, "mean_absolute_difference_in_changes_between_members_as_percent_of_their_mean_size": 7.1}}}, {"quantity": "Cl 2p3/2 binding energy from the clean face's vacuum level, in eV", "methods_and_checks": ["Plane-wave PAW DFT in VASP 6.6.1, as the difference of total energies with and without a core hole, corrected on a surface for the hole's periodic images. Each functional takes the same structure, which r²SCAN+rVV10 in our DFT code relaxed, mostly from a learned potential's proposal. Each element's binding energies are tied to one measured line, so the functionals' agreement on their size shows little, and it's their changes between members that test them. The runs have a frozen core, and on our test molecules r²SCAN's 2p shifts of Al, Si, P and S were on average 6 to 7% larger than all-electron PySCF's, by up to 0.6 eV, and some metals' were off by as large a share or more. A small shift whose initial- and final-state parts nearly cancel can be off by a larger one. A member with unlike atoms of an element gives the sort that its note names. Unless the quantity names an element, that atom can be of another element from one member to the next, as the one that binds comes first. Outside metals each face has its own zero, its vacuum level, so a change of binding energy between faces includes that of their potentials, and spectra wouldn't show it as it stands. Members can differ in their site and coverage, and their own records have the known errors."], "members": [{"member": "SiCl₄", "note": "2p3/2 of Cl in Cl3Si, bonded to Si; its sort is unchecked against measurements", "r²SCAN": 204.41, "HSE06": 204.39, "PBEsol": 204.35}, {"member": "SiH₂Cl₂", "note": "2p3/2 of Cl in ClH2Si, bonded to Si; its sort is unchecked against measurements", "r²SCAN": 204.26, "HSE06": 204.23, "PBEsol": 204.22}, {"member": "Si₂Cl₆", "note": "2p3/2 of Cl in Cl5Si2, bonded to Si; its sort is unchecked against measurements", "r²SCAN": 204.9, "HSE06": 204.9, "PBEsol": 204.81}], "agreement": {"margin": 0.1, "all methods": {"on_each_member's_sign": {"agree": 3, "disagree": 0}, "on_each_pair's_order": {"agree": 3, "disagree": 0}}, "HSE06 against r²SCAN": {"on_each_member's_sign": {"agree": 3, "disagree": 0}, "on_each_pair's_order": {"agree": 3, "disagree": 0}, "mean_difference": -0.0167, "mean_absolute_difference_as_percent_of_the_mean_size": 0.0, "mean_absolute_difference_in_changes_between_members_as_percent_of_their_mean_size": 4.7}, "PBEsol against r²SCAN": {"on_each_member's_sign": {"agree": 3, "disagree": 0}, "on_each_pair's_order": {"agree": 3, "disagree": 0}, "mean_difference": -0.0633, "mean_absolute_difference_as_percent_of_the_mean_size": 0.0, "mean_absolute_difference_in_changes_between_members_as_percent_of_their_mean_size": 7.8}}}, {"quantity": "shift from the substrate's own line, of a surface atom that the species has changed, in eV", "methods_and_checks": ["Plane-wave PAW DFT in VASP 6.6.1, as the difference of total energies with and without a core hole, corrected on a surface for the hole's periodic images. Each functional takes the same structure, which r²SCAN+rVV10 in our DFT code relaxed, mostly from a learned potential's proposal. Each element's binding energies are tied to one measured line, so the functionals' agreement on their size shows little, and it's their changes between members that test them. The runs have a frozen core, and on our test molecules r²SCAN's 2p shifts of Al, Si, P and S were on average 6 to 7% larger than all-electron PySCF's, by up to 0.6 eV, and some metals' were off by as large a share or more. A small shift whose initial- and final-state parts nearly cancel can be off by a larger one. A member with unlike atoms of an element gives the sort that its note names. Unless the quantity names an element, that atom can be of another element from one member to the next, as the one that binds comes first. Outside metals each face has its own zero, its vacuum level, so a change of binding energy between faces includes that of their potentials, and spectra wouldn't show it as it stands. Members can differ in their site and coverage, and their own records have the known errors."], "members": [{"member": "SiCl₄", "note": "2p3/2 of surface Si bonded to Si and 2 Ge, and to Si of the species; its sort is unchecked against measurements", "r²SCAN": 0.13, "HSE06": 0.16, "PBEsol": 0.12}, {"member": "SiH₂Cl₂", "note": "2p3/2 of surface Si bonded to Si and 2 Ge, and to Si of the species; its sort is unchecked against measurements", "r²SCAN": 0.03, "HSE06": 0.05, "PBEsol": 0.03}, {"member": "Si₂Cl₆", "note": "2p3/2 of surface Si bonded to Si and 2 Ge, and to Si of the species; its sort is unchecked against measurements", "r²SCAN": 0.13, "HSE06": 0.17, "PBEsol": 0.12}], "agreement": {"margin": 0.1, "all methods": {"on_each_member's_sign": {"agree": 2, "disagree": 0, "too_close_to_tell": 1}, "on_each_pair's_order": {"agree": 0, "disagree": 0, "too_close_to_tell": 3}}, "HSE06 against r²SCAN": {"on_each_member's_sign": {"agree": 2, "disagree": 0, "too_close_to_tell": 1}, "on_each_pair's_order": {"agree": 0, "disagree": 0, "too_close_to_tell": 3}, "mean_difference": 0.03, "mean_absolute_difference_as_percent_of_the_mean_size": null, "mean_absolute_difference_in_changes_between_members_as_percent_of_their_mean_size": null}, "PBEsol against r²SCAN": {"on_each_member's_sign": {"agree": 2, "disagree": 0, "too_close_to_tell": 1}, "on_each_pair's_order": {"agree": 0, "disagree": 0, "too_close_to_tell": 3}, "mean_difference": -0.00667, "mean_absolute_difference_as_percent_of_the_mean_size": null, "mean_absolute_difference_in_changes_between_members_as_percent_of_their_mean_size": null}}}]}